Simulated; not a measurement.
{"formula": "C6H4AgNO2", "space_group": "P2_1/c", "property": "band gap", "method": {"name": "HSE06, without phonons or spin–orbit coupling, but for the values that name the coupling", "program": "dft", "known_error": "In our tests on 80 compounds of Cu or Ag, HSE06 missed the measured gap by 0.35 eV on average, and was usually too narrow."}, "notes": ["Coordinates of k are in the reciprocal axes of the conventional cell."], "values": {"band_gap_eV": 3.66, "gap_type": "direct", "valence_top_at": "zone-boundary point k = (0.5, 0, 0)", "conduction_bottom_at": "zone-boundary point k = (0.5, 0, 0)", "least_direct_gap_eV": 3.66, "band_gap_with_spin_orbit_eV": 3.63}, "structure": {"cell": {"a": 3.553, "b": 10.908, "c": 14.202, "beta": 91.43}, "sites": [["Ag", "4e", 0.1522, 0.016, 0.4007], ["C", "4e", 0.1415, 0.5263, 0.3104], ["C", "4e", 0.2732, 0.6977, 0.2219], ["C", "4e", 0.2815, 0.5809, 0.3919], ["C", "4e", 0.4204, 0.2373, 0.5255], ["C", "4e", 0.4118, 0.7412, 0.8008], ["C", "4e", 0.4182, 0.7001, 0.3878], ["O", "4e", 0.2775, 0.2002, 0.9616], ["O", "4e", 0.4367, 0.1195, 0.5264], ["N", "4e", 0.1367, 0.5829, 0.2264], ["H", "4e", 0.0304, 0.0662, 0.8126], ["H", "4e", 0.2691, 0.7402, 0.1529], ["H", "4e", 0.2786, 0.5306, 0.4574], ["H", "4e", 0.4793, 0.1488, 0.7057]], "relaxed_in": "r²SCAN+rVV10", "starting_structure": "a measured one from the Crystallography Open Database"}, "ground_state": {"method": "r²SCAN+rVV10", "program": "dft", "energy_above_hull_meV_per_atom": 268, "band_gap_eV": 2.43, "magnetic_order": "none"}, "notes_on_the_results": {"notes": ["The gap with spin–orbit coupling is HSE06's, less the 0.03 eV that the coupling takes from the gap in r²SCAN on this structure."]}, "run_times": {"this_property": ["HSE06 single point with band energies (56 atoms, 24 k-points, bands at 4 k-points): 38 s on 32 vCPUs (Intel Xeon).", "r²SCAN single point, 2 runs (56 atoms): 12 s (20 k-points) and 19 s (72 k-points) on 16 vCPUs (AMD EPYC).", "r²SCAN single point with band energies, 2 runs (56 atoms, 20 k-points): 18 s (bands at 17 k-points) and 22 s (bands at 63 k-points) on 16 vCPUs (AMD EPYC).", "r²SCAN+SOC single point with band energies (56 atoms, 20 k-points, with a search for the band edges over many further k-points): 24 s on 16 vCPUs (AMD EPYC).", "Together these used 46 vCPU-minutes.", "Of these, the runs added for a study of the band edges with spin–orbit coupling (methods run: r²SCAN, r²SCAN+SOC) used 25 vCPU-minutes.", "A calculation may also rest on runs that weren't added for it."]}}